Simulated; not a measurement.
{"formula": "Nd2As4O9", "space_group": "P-1", "property": "electric field gradients and quadrupole couplings", "method": {"name": "r²SCAN", "program": "our DFT code", "known_error": "In our tests on 74 crystals, 83 quadrupole couplings of various elements lay typically 10% from the measured ones, and within 25% four times in five, though small ones can be far off."}, "notes": ["The gradients are for atoms at rest. Vzz is the tensor's principal value of largest size. A coupling is the size of eQVzz/h, for the isotope's tabulated quadrupole moment Q (Stone, IAEA, INDC(NDS)-0833, 2021). A site's number counts its element's sites in the structure's order.", "Any hyperfine field from the 4f moments of Nd is left out.", "The remaining notes are on the crystal's structure and ground state.", "Nd is calculated as trivalent, with its 4f electrons held in the core, so their moment and levels are left out. Its PAW file is pslibrary's, regenerated with an added f projector that was set by agreement with VASP.", "The gap in r²SCAN is usually too narrow, but the 4f levels that are left out, above all Pr's and Tb's, can really lie inside a wide gap, and make the real one narrower still."], "caution": "Some of these results are doubtful; see the notes after them.", "values": {"sites": {"Nd1": {"Vzz_1e21_V_per_m2": null}, "Nd2": {"Vzz_1e21_V_per_m2": null}, "As1": {"Vzz_1e21_V_per_m2": -29.2, "asymmetry": 0.41, "Vzz_axis": "at 43° to its shortest bond (to O)", "isotope": "75As", "quadrupole_coupling_size_MHz": 220, "highest_NQR_line_MHz": 113}, "As2": {"Vzz_1e21_V_per_m2": -28.7, "asymmetry": 0.56, "Vzz_axis": "at 49° to its shortest bond (to O)", "isotope": "75As", "quadrupole_coupling_size_MHz": 216, "highest_NQR_line_MHz": 113}, "As3": {"Vzz_1e21_V_per_m2": -31.2, "asymmetry": 0.46, "Vzz_axis": "at 46° to its shortest bond (to O)", "isotope": "75As", "quadrupole_coupling_size_MHz": 235, "highest_NQR_line_MHz": 121}, "As4": {"Vzz_1e21_V_per_m2": -30.5, "asymmetry": 0.38, "Vzz_axis": "at 41° to its shortest bond (to O)", "isotope": "75As", "quadrupole_coupling_size_MHz": 229, "highest_NQR_line_MHz": 117}, "O1": {"Vzz_1e21_V_per_m2": 10.1, "asymmetry": 0.16, "isotope": "17O", "quadrupole_coupling_size_MHz": 6.24, "highest_NQR_line_MHz": 1.86}, "O2": {"Vzz_1e21_V_per_m2": 12.8, "asymmetry": 0.56, "isotope": "17O", "quadrupole_coupling_size_MHz": 7.94, "highest_NQR_line_MHz": 2.26}, "O3": {"Vzz_1e21_V_per_m2": 9.49, "asymmetry": 0.31, "isotope": "17O", "quadrupole_coupling_size_MHz": 5.88, "highest_NQR_line_MHz": 1.73}, "O4": {"Vzz_1e21_V_per_m2": 8.02, "asymmetry": 0.93, "isotope": "17O", "quadrupole_coupling_size_MHz": 4.96, "highest_NQR_line_MHz": 1.33}, "O5": {"Vzz_1e21_V_per_m2": 10.8, "asymmetry": 0.53, "isotope": "17O", "quadrupole_coupling_size_MHz": 6.68, "highest_NQR_line_MHz": 1.91}, "O6": {"Vzz_1e21_V_per_m2": 9.25, "asymmetry": 0.24, "isotope": "17O", "quadrupole_coupling_size_MHz": 5.72, "highest_NQR_line_MHz": 1.7}, "O7": {"Vzz_1e21_V_per_m2": 8.27, "asymmetry": 0.2, "isotope": "17O", "quadrupole_coupling_size_MHz": 5.12, "highest_NQR_line_MHz": 1.52}, "O8": {"Vzz_1e21_V_per_m2": 9.24, "asymmetry": 0.33, "isotope": "17O", "quadrupole_coupling_size_MHz": 5.72, "highest_NQR_line_MHz": 1.68}, "O9": {"Vzz_1e21_V_per_m2": 8.69, "asymmetry": 0.07, "isotope": "17O", "quadrupole_coupling_size_MHz": 5.38, "highest_NQR_line_MHz": 1.61}}}, "structure": {"cell": {"a": 6.911, "b": 7.686, "c": 9.709, "alpha": 96.06, "beta": 104.14, "gamma": 104.46}, "sites": [["Nd", "2i", 0.2198, 0.0321, 0.4054], ["Nd", "2i", 0.2485, 0.5574, 0.3809], ["As", "2i", 0.1774, 0.2767, 0.0644], ["As", "2i", 0.2515, 0.4208, 0.7123], ["As", "2i", 0.3077, 0.8482, 0.7049], ["As", "2i", 0.3179, 0.7394, 0.0827], ["O", "2i", 0.0034, 0.2761, 0.6709], ["O", "2i", 0.1013, 0.8157, 0.9932], ["O", "2i", 0.1281, 0.9554, 0.6274], ["O", "2i", 0.1388, 0.6032, 0.6423], ["O", "2i", 0.1794, 0.516, 0.1152], ["O", "2i", 0.2219, 0.2512, 0.2438], ["O", "2i", 0.3436, 0.3691, 0.5616], ["O", "2i", 0.3621, 0.8358, 0.2602], ["O", "2i", 0.409, 0.8336, 0.5532]], "relaxed_in": "r²SCAN", "starting_structure": "a calculated one from the Materials Project"}, "ground_state": {"method": "r²SCAN", "program": "our DFT code", "energy_above_hull_meV_per_atom": 1, "magnetic_order_without_4f_moments": "none"}, "notes_on_the_results": {"notes": ["In 10²¹ V/m², Vzz comes out as +17.4 (asymmetry 0.76) at Nd1 and +14.0 (asymmetry 0.42) at Nd2. That isn't given as a value, since the 4f electrons are frozen as a round shell, which leaves out their own gradient.", "By Löwdin's projections, As1's p orbital along the axis of Vzz holds 0.98 electrons, and the two across it 0.58 each on average; As3's p orbital along the axis of Vzz holds 1.01 electrons, and the two across it 0.58 each on average; As4's p orbital along the axis of Vzz holds 1.00 electrons, and the two across it 0.59 each on average. These counts move charge from anions to cations, so they compare only between sites with like neighbours, and to about 0.03 electron. In our tests such counts followed large changes of a gradient, but not always those of about 10%.", "Where the asymmetry is near 1, Vzz's sign and axis say little."]}, "run_times": {"this_property": ["Our DFT code, r²SCAN single point with electric field gradients (30 atoms, 96 k-points): 35 s on 16 vCPUs (AMD EPYC).", "Our DFT code, r²SCAN single point (30 atoms, 96 k-points): 42 s on 16 vCPUs (AMD EPYC).", "Together these used 21 vCPU-minutes."]}}